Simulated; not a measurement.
{"material": "amorphous In₉Se₉₁", "nominal_atomic_percent": {"In": 9.0, "Se": 91.0}, "how_its_cells_were_made": "A learned potential (a NEP) cooled 6 melts of about 100 atoms (starting temperature 1200 K) at 0.7 K/ps, under 0.3 GPa, and another, PET-MAD, annealed them. VASP, in r²SCAN+rVV10 without spin, then relaxed each glass's atoms and volume at 0 K. The melts were cooled under a load, which was chosen to bring six trial glasses near their measured densities. So fast a quench leaves more disorder than a real glass has, and the composition may really crystallise or unmix.", "cell": "Number 3 of 6. One cell's values scatter about the glass's.", "atoms_in_the_cell": {"In": 10, "Se": 93}, "structure": {"method": "A learned potential's quench, last relaxed in r²SCAN+rVV10 by our DFT code.", "cubic_cell_side_angstrom": 14.601, "positions_angstrom": {"In": [[9.16, 1.61, 9.8], [8.56, 12.95, 0.59], [10.61, 12.86, 7.48], [8.55, 9.72, 12.78], [4.3, 0.66, 4.17], [12.43, 13.56, 3.94], [8.85, 12.65, 10.75], [9.26, 9.74, 8.95], [8.33, 9.05, 2.02], [6.63, 11.66, 3.81]], "Se": [[2.9, 7.05, 12.46], [4.17, 2.07, 8.27], [5.47, 4.19, 0.74], [4.93, 6.28, 1.66], [0.34, 7.31, 4.2], [7.03, 11.99, 6.35], [3.08, 12.59, 7.15], [6.6, 6.98, 12.55], [3.47, 4.12, 9.24], [2.25, 1.17, 2.65], [6.12, 13.79, 0.67], [1.81, 11.9, 1.37], [13.43, 12.62, 6.2], [9.13, 10.74, 6.48], [2.32, 8.4, 14.29], [10.39, 2.88, 3.66], [14.13, 13.3, 10.21], [4.03, 4.09, 11.49], [6.44, 14.21, 2.99], [14.08, 7.79, 2.08], [0.84, 13.61, 0.14], [14.23, 10.6, 5.25], [9.05, 11.52, 2.74], [2.23, 3.17, 14.46], [4.8, 5.88, 5.56], [4.87, 14.08, 6.49], [10.11, 14.24, 5.06], [4.8, 8.12, 11.6], [3.08, 7.48, 8.29], [12.41, 10.0, 3.89], [3.02, 10.45, 3.99], [1.2, 6.54, 7.26], [1.83, 3.43, 12.21], [0.32, 4.05, 3.87], [13.19, 6.18, 5.4], [13.27, 8.95, 7.92], [13.84, 6.26, 10.45], [4.84, 10.26, 2.48], [7.22, 6.68, 8.95], [5.05, 14.57, 10.67], [1.9, 4.36, 6.58], [1.13, 0.41, 10.15], [7.3, 10.48, 10.54], [0.6, 1.71, 4.27], [1.28, 0.96, 7.84], [11.71, 0.99, 10.24], [13.31, 0.94, 2.48], [11.96, 3.52, 13.67], [6.93, 14.11, 12.13], [9.72, 0.69, 1.18], [13.51, 4.24, 1.92], [2.45, 12.71, 3.62], [12.54, 4.34, 10.3], [8.06, 1.6, 12.21], [6.8, 8.54, 4.11], [7.7, 3.79, 1.39], [9.54, 7.21, 9.24], [8.38, 14.06, 8.57], [6.47, 2.82, 8.1], [11.7, 4.07, 8.07], [9.91, 12.06, 13.17], [7.08, 1.87, 6.03], [0.17, 5.88, 0.82], [10.5, 7.7, 2.0], [3.58, 5.84, 3.52], [11.84, 14.59, 0.61], [0.61, 11.16, 10.02], [4.42, 8.07, 6.42], [11.11, 11.48, 9.72], [12.25, 0.48, 7.98], [14.58, 10.17, 12.01], [1.92, 10.51, 13.35], [8.22, 5.31, 5.59], [10.94, 1.61, 6.13], [10.11, 5.04, 4.2], [10.47, 7.98, 12.78], [2.53, 14.32, 13.27], [3.77, 1.32, 14.44], [3.88, 12.55, 10.78], [9.43, 3.93, 8.63], [5.62, 2.92, 4.52], [11.88, 7.9, 6.34], [8.99, 5.19, 0.0], [12.49, 1.35, 13.21], [12.51, 8.16, 10.04], [6.94, 5.33, 10.83], [8.43, 7.65, 5.64], [6.78, 9.44, 0.01], [9.84, 4.12, 12.69], [12.61, 11.64, 2.22], [11.36, 8.92, 0.16], [0.16, 3.01, 7.55], [4.36, 11.46, 8.74]]}}, "density": {"method": "The volume that VASP's r²SCAN+rVV10 gave after the learned potential's quench.", "known_error": "It was about 4% under the measured density in 32 chalcogenide glasses and films.", "g_per_cm3": 4.53}, "thermal_conductivity": {"method": "Calculated by the harmonic theory of Allen and Feldman, in r²SCAN+rVV10 without spin, by our plane-wave PAW DFT code. That relaxed the cell's atoms again at its volume, to 0.003 eV/Å, and found its force constants by perturbation theory, at 300 eV and Γ. They were interpolated to 4×4×4 wavevectors. The long-ranged forces of the Born charges are left out in this cell, where the filled and empty levels at that k-point, which may be a defect's, lie within 0.5 eV, and the levels there are smeared by 0.05 eV. A mode's diffusivity sums its couplings to the others by the heat flux, and we gave that sum's delta function a Gaussian's standard deviation of 0.34 meV, which is four spacings of the lower half of the modes. The modes have Bose–Einstein statistics, and the structure is frozen at every temperature. Anharmonicity, the long free paths of sound waves, any electrons' heat and a film's interfaces are left out.", "known_error": "It usually reads low, and it failed its check on changes. For about 35 chalcogenide glasses and films at room temperature, it gave a median of about 0.75 of the measured value, and 0.6 to 1.15 for eight in ten. Most bulk selenides read about 0.7, as did Ge₂Sb₂Te₅, the best-measured film, while one laboratory's films and two Te-rich glasses mostly read high. It followed the changes among bulk Ge–Ga–Se glasses, but among like tellurides it did worse than assuming none. Other temperatures are unchecked, and many such glasses soften or crystallise below 600 K.", "at_300_k_w_per_m_k": 0.14, "along_x_y_and_z_at_300_k_w_per_m_k": [0.12, 0.148, 0.153], "by_temperature_w_per_m_k": {"100 K": 0.13, "150 K": 0.136, "200 K": 0.138, "250 K": 0.14, "300 K": 0.14, "400 K": 0.141, "500 K": 0.141, "600 K": 0.142}}, "run_times": ["r²SCAN+rVV10 relaxation, perturbation theory and Allen–Feldman sums in our DFT code (103 atoms): 1,131 s on 16 vCPUs (AMD EPYC)."]}